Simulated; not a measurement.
{"material": "amorphous SiO₂/largely crystalline HfO₂ with an oxide layer of 75% Cs and 25% Ga", "family": "dipole layers between amorphous silica and largely crystalline hafnia", "design": {"dopant": "Ga", "codopant": "Cs", "share": 75}, "added_cations_1e14_per_cm2": {"Cs": 5.44, "Ga": 1.81}, "method": "Learned potentials made this structure. NEP89 quenched the two films, and PET-MAD relaxed them, and then, with every mass set to 25 u, melted the middle of the stack at 5000 K, held it at 3200 K for 4.5 ps, cooled it to 1400 K in 9 ps and then to 100 K, and relaxed it. r²SCAN at 500 eV (PAW, Γ point, dipole correction) then relaxed it for up to 12 steps, towards 0.12 eV/Å. Atoms tagged 0 stayed where the potentials put them, and those tagged 2 moved as one body. The undoped stacks' and crystalline oxides' values were calculated beforehand in the DFT code, with the same PAW files. A threshold shift is the vacuum step of a blank, which is the same stack with a layer of HfO₂, less this stack's.", "check_against_measurements": "This method missed its check: for six elements, differences between mean shifts were 0.32 V off, where 0.25 was allowed and predicting no change gives 0.44. That supports a large change's direction, and not its size. The other quantities are unchecked. No measured shift was compared for Cs. No measured shift was compared for Ga.", "limits": "There is no silicon channel, gate metal or fixed charge, and the layer was put at the interface by hand. The potentials have no explicit long-range electrostatics. PET-MAD's energies favour large dipoles more than r²SCAN's do, so it probably exaggerates differences between layers. The slab's free faces can set its gap. The melt's height is fixed by an assumed volume for each oxide, which the added thickness mostly repeats.", "note": "This is one small glass. Its step scatters from glass to glass by 0.6 to 1.2 V, depending on the layer, so only the mean of many is a prediction. A state's shares are as the DFT code divides it among the atoms, and another division would give other shares.", "zero_of_the_shifts": "The blank only adds HfO₂ to HfO₂, which should shift nothing, yet its vacuum step lies 0.26 ± 0.05 V from that of the stack with no layer, for an unknown cause. So the zero of these shifts is unsure by about that much, and those from the blank were mostly more negative than the measured ones.", "threshold_shift_of_all_cells_V": {"mean": -1.679, "standard_error": 0.126, "cells": 123, "mean_from_the_stack_with_no_layer": -1.419}, "r2SCAN": {"vacuum_step_hafnia_less_silica_eV": -1.147, "slab_gap_eV": 3.528, "highest_filled_state_shares": {"O": 0.93, "Si": 0.06, "Hf": 0.0, "Cs": 0.02, "Ga": 0.0}, "lowest_empty_state_shares": {"O": 0.41, "Si": 0.0, "Hf": 0.59, "Cs": 0.0, "Ga": 0.0}, "threshold_shift_V": -0.222, "largest_force_left_eV_per_angstrom": 0.107, "dopants": {"Cs": {"effective_coordination_number": 5.47, "oxygen_bond_angstrom": 3.097, "share_of_its_oxygens_on_Si": 0.65, "share_of_its_oxygens_on_Hf": 0.42}, "Ga": {"effective_coordination_number": 3.97, "oxygen_bond_angstrom": 1.851, "share_of_its_oxygens_on_Si": 0.5, "share_of_its_oxygens_on_Hf": 0.5}}, "Si_O_Si_bridges": 43, "oxygens_on_one_Si": 10, "O_O_bonds": 0}, "structure_from_the_learned_potentials": {"cell_angstrom": [10.5, 10.5, 30.0], "elements": "O O Si O O O O Si Si O O Si O O O Si O O Si Si Si O O Si O O O Si O O Si Si O O O O O Si Si O O O Si Si O O Si O O Si O O O O O O O O O Si O Si Si O O O O Si Si O O Si Hf O O O Hf Hf O O O Hf O Hf O Hf Hf O O Hf Hf O O O O Hf O O O O Hf Hf O Hf Hf O O O O O O O O O Hf Hf Hf Hf O O O O O Hf O O Hf O O O O Hf O O O Hf Hf O O O Hf O O O Cs Cs O Cs Cs Ga O Ga Cs Cs O O O O", "tags": "10001011101011000110110111110011001110110101000100010101111001010000100011221212111121222222212221121212211211221112122212211111111212221122122111111111111111", "positions_angstrom": [[9.376, 3.231, 9.472], [0.514, 7.755, 7.989], [7.578, 5.099, 6.028], [5.448, 2.96, 7.382], [10.194, 1.522, 11.366], [6.96, 9.418, 5.811], [0.186, 8.252, 11.121], [9.69, 4.546, 10.423], [2.585, 0.609, 9.469], [1.35, 4.02, 5.443], [4.266, 5.572, 11.783], [0.034, 3.964, 6.428], [1.288, 1.643, 9.263], [8.139, 7.526, 11.875], [3.249, 5.728, 5.674], [6.077, 6.374, 8.282], [7.47, 6.648, 5.454], [9.769, 5.962, 9.662], [0.21, 2.435, 10.12], [3.808, 7.034, 6.438], [8.692, 1.031, 11.731], [7.143, 4.164, 13.874], [5.039, 7.69, 5.609], [9.031, 8.625, 11.244], [1.686, 6.243, 12.413], [8.435, 9.203, 9.754], [7.64, 1.038, 10.475], [7.522, 3.705, 12.4], [6.71, 7.757, 7.715], [0.316, 5.029, 7.619], [8.014, 0.173, 9.164], [3.329, 6.693, 12.544], [4.504, 6.445, 7.812], [2.979, 3.756, 7.515], [8.007, 2.144, 12.682], [2.968, 7.936, 11.442], [0.682, 3.884, 10.813], [4.164, 3.02, 8.339], [1.489, 7.275, 11.106], [5.901, 9.584, 16.825], [4.05, 3.232, 5.191], [1.748, 6.418, 9.72], [5.555, 2.891, 5.776], [5.451, 0.616, 16.38], [9.461, 0.794, 8.622], [3.743, 1.508, 8.747], [9.966, 0.881, 7.092], [2.914, 0.3, 10.959], [0.534, 10.145, 6.78], [2.902, 4.169, 5.924], [2.411, 9.718, 8.519], [8.774, 4.545, 11.76], [6.595, 4.036, 5.264], [6.282, 3.879, 11.39], [0.008, 2.388, 6.816], [8.908, 10.01, 12.224], [6.933, 3.76, 18.671], [6.012, 6.071, 9.865], [3.903, 7.188, 13.907], [0.559, 6.25, 8.63], [9.084, 4.483, 5.862], [5.782, 3.202, 17.686], [1.488, 8.949, 7.433], [4.426, 3.941, 9.643], [8.576, 0.774, 6.282], [6.12, 1.372, 5.6], [6.996, 5.216, 7.563], [7.029, 0.372, 6.537], [5.217, 4.874, 10.681], [2.605, 8.134, 6.548], [6.599, 0.377, 8.161], [6.583, 7.89, 6.09], [2.684, 1.96, 17.703], [2.5, 2.178, 21.23], [6.473, 5.499, 24.801], [1.554, 0.251, 22.995], [3.713, 3.733, 20.407], [2.665, 8.998, 23.277], [5.209, 2.372, 20.688], [9.331, 3.749, 22.796], [7.707, 1.888, 21.183], [9.762, 2.718, 17.322], [8.631, 9.056, 18.725], [0.607, 3.487, 20.755], [4.03, 2.001, 24.765], [1.87, 7.182, 20.334], [0.078, 0.247, 24.382], [4.084, 0.251, 22.801], [9.279, 2.0, 24.756], [2.668, 2.0, 23.286], [7.915, 5.498, 23.273], [9.278, 5.503, 24.752], [6.474, 8.994, 24.801], [0.001, 4.546, 16.706], [1.222, 1.999, 24.809], [5.329, 0.245, 24.386], [4.081, 3.748, 22.802], [5.151, 9.166, 21.048], [2.422, 0.503, 18.927], [6.8, 3.746, 22.994], [5.326, 7.221, 20.803], [5.328, 7.245, 24.379], [5.274, 5.01, 20.694], [5.329, 3.746, 24.387], [7.916, 1.997, 23.279], [6.577, 7.538, 19.289], [8.895, 6.586, 18.254], [1.551, 3.748, 22.996], [10.482, 6.295, 20.405], [0.092, 9.491, 20.215], [9.328, 7.247, 22.79], [6.801, 0.247, 22.992], [1.031, 1.959, 16.696], [7.808, 5.599, 21.099], [8.911, 0.212, 20.092], [0.076, 3.748, 24.384], [8.683, 7.388, 20.108], [2.665, 5.5, 23.279], [1.22, 5.501, 24.803], [9.332, 0.252, 22.794], [9.803, 3.845, 19.285], [4.079, 7.246, 22.795], [6.473, 1.995, 24.805], [5.832, 0.479, 21.095], [6.8, 0.162, 19.468], [0.027, 1.619, 20.801], [1.564, 0.212, 20.672], [5.831, 3.882, 16.239], [9.337, 1.133, 18.423], [4.25, 3.394, 18.322], [8.015, 9.029, 21.229], [0.076, 7.248, 24.376], [2.431, 8.965, 21.21], [1.548, 7.249, 22.985], [4.031, 8.996, 24.752], [7.915, 8.997, 23.271], [6.934, 3.81, 20.611], [1.917, 3.493, 19.188], [6.799, 7.248, 22.984], [1.222, 8.995, 24.801], [0.01, 5.611, 18.323], [9.28, 8.999, 24.747], [4.029, 5.501, 24.757], [2.373, 5.239, 21.148], [4.1, 6.552, 16.816], [0.301, 9.391, 16.997], [1.485, 6.998, 18.385], [5.441, 9.289, 11.005], [7.114, 7.088, 14.407], [6.837, 9.172, 18.364], [6.042, 1.161, 14.968], [6.922, 2.816, 15.13], [0.486, 3.914, 13.91], [2.438, 10.248, 13.546], [8.558, 2.513, 15.85], [3.763, 7.039, 19.732], [3.819, 0.872, 16.431], [6.022, 1.615, 17.538]]}, "structure_after_r2SCAN": {"cell_angstrom": [10.5, 10.5, 30.0], "elements": "O O Si O O O O Si Si O O Si O O O Si O O Si Si Si O O Si O O O Si O O Si Si O O O O O Si Si O O O Si Si O O Si O O Si O O O O O O O O O Si O Si Si O O O O Si Si O O Si Hf O O O Hf Hf O O O Hf O Hf O Hf Hf O O Hf Hf O O O O Hf O O O O Hf Hf O Hf Hf O O O O O O O O O Hf Hf Hf Hf O O O O O Hf O O Hf O O O O Hf O O O Hf Hf O O O Hf O O O Cs Cs O Cs Cs Ga O Ga Cs Cs O O O O", "tags": "10001011101011000110110111110011001110110101000100010101111001010000100011221212111121222222212221121212211211221112122212211111111212221122122111111111111111", "positions_angstrom": [[9.388, 3.232, 9.475], [0.514, 7.755, 7.989], [7.578, 5.099, 6.028], [5.448, 2.96, 7.382], [10.154, 1.504, 11.368], [6.96, 9.418, 5.811], [0.102, 8.241, 11.154], [9.675, 4.543, 10.439], [2.57, 0.621, 9.468], [1.35, 4.02, 5.443], [4.217, 5.623, 11.758], [0.034, 3.964, 6.428], [1.28, 1.659, 9.283], [8.031, 7.557, 11.875], [3.249, 5.728, 5.674], [6.077, 6.374, 8.282], [7.47, 6.648, 5.454], [9.766, 5.949, 9.658], [0.201, 2.438, 10.16], [3.808, 7.034, 6.438], [8.643, 1.056, 11.751], [7.126, 4.294, 13.881], [5.039, 7.69, 5.609], [8.954, 8.646, 11.274], [1.623, 6.233, 12.42], [8.407, 9.23, 9.769], [7.619, 1.076, 10.471], [7.483, 3.739, 12.434], [6.71, 7.757, 7.715], [0.316, 5.029, 7.619], [8.011, 0.199, 9.177], [3.255, 6.697, 12.566], [4.504, 6.445, 7.812], [2.979, 3.756, 7.515], [7.977, 2.183, 12.705], [2.886, 7.968, 11.5], [0.654, 3.88, 10.872], [4.164, 3.02, 8.339], [1.421, 7.292, 11.138], [5.681, 10.125, 17.125], [4.05, 3.232, 5.191], [1.724, 6.448, 9.743], [5.555, 2.891, 5.776], [5.273, 1.15, 16.66], [9.461, 0.794, 8.622], [3.743, 1.508, 8.747], [9.966, 0.881, 7.092], [2.906, 0.298, 10.95], [0.534, 10.145, 6.78], [2.902, 4.169, 5.924], [2.411, 9.718, 8.519], [8.721, 4.561, 11.743], [6.595, 4.036, 5.264], [6.221, 3.896, 11.444], [0.008, 2.388, 6.816], [8.83, 10.033, 12.25], [6.738, 4.346, 18.92], [6.005, 6.058, 9.86], [3.814, 7.169, 13.945], [0.559, 6.25, 8.63], [9.084, 4.483, 5.862], [5.638, 3.775, 17.884], [1.488, 8.949, 7.433], [4.414, 3.941, 9.645], [8.576, 0.774, 6.282], [6.12, 1.372, 5.6], [6.996, 5.216, 7.563], [7.029, 0.372, 6.537], [5.186, 4.886, 10.694], [2.605, 8.134, 6.548], [6.599, 0.377, 8.161], [6.583, 7.89, 6.09], [2.52, 2.523, 17.967], [2.298, 2.771, 21.486], [6.266, 6.078, 25.057], [1.347, 0.83, 23.251], [3.532, 4.302, 20.638], [2.458, 9.577, 23.533], [5.003, 2.938, 20.925], [9.124, 4.329, 23.053], [7.505, 2.465, 21.436], [9.628, 3.291, 17.566], [8.436, 9.634, 18.99], [0.447, 4.065, 21.003], [3.824, 2.58, 25.022], [1.677, 7.765, 20.573], [-0.129, 0.827, 24.638], [3.877, 0.831, 23.057], [9.072, 2.58, 25.013], [2.461, 2.58, 23.542], [7.708, 6.078, 23.53], [9.071, 6.083, 25.009], [6.267, 9.573, 25.058], [-0.192, 5.136, 16.931], [1.015, 2.578, 25.065], [5.122, 0.824, 24.642], [3.874, 4.327, 23.058], [4.957, 9.733, 21.318], [2.243, 1.082, 19.202], [6.593, 4.326, 23.25], [5.134, 7.788, 21.086], [5.121, 7.825, 24.636], [5.076, 5.578, 20.95], [5.122, 4.326, 24.643], [7.71, 2.577, 23.535], [6.375, 8.1, 19.568], [8.673, 7.153, 18.516], [1.344, 4.328, 23.252], [10.287, 6.886, 20.646], [-0.106, 10.093, 20.456], [9.121, 7.827, 23.046], [6.594, 0.826, 23.248], [0.886, 2.535, 16.942], [7.597, 6.184, 21.355], [8.721, 0.812, 20.339], [-0.131, 4.328, 24.641], [8.486, 7.966, 20.365], [2.458, 6.08, 23.536], [1.014, 6.08, 25.059], [9.126, 0.832, 23.051], [9.668, 4.43, 19.516], [3.872, 7.825, 23.052], [6.266, 2.574, 25.062], [5.637, 1.045, 21.349], [6.601, 0.735, 19.722], [-0.173, 2.21, 21.072], [1.362, 0.798, 20.932], [5.772, 4.408, 16.41], [9.162, 1.731, 18.682], [4.104, 3.976, 18.504], [7.811, 9.61, 21.49], [-0.131, 7.827, 24.633], [2.22, 9.548, 21.466], [1.341, 7.828, 23.241], [3.824, 9.576, 25.008], [7.708, 9.577, 23.528], [6.736, 4.39, 20.859], [1.77, 4.039, 19.412], [6.592, 7.827, 23.24], [1.016, 9.575, 25.058], [-0.199, 6.205, 18.553], [9.073, 9.578, 25.003], [3.822, 6.08, 25.013], [2.158, 5.79, 21.39], [3.926, 7.15, 17.079], [0.029, 9.997, 17.158], [1.289, 7.581, 18.63], [5.305, 9.143, 10.559], [6.902, 7.149, 14.413], [6.636, 9.724, 18.647], [5.88, 1.616, 15.226], [6.808, 3.229, 15.347], [0.304, 4.146, 14.122], [2.998, 10.391, 13.616], [8.445, 3.008, 16.084], [3.572, 7.604, 20.012], [3.656, 1.431, 16.698], [5.885, 2.184, 17.766]]}, "run_times": ["melt and quench of 2 cells with the learned potential PET-MAD, 64 runs (158 atoms): 3,193 to 6,081 s each on 4 vCPUs (AMD EPYC).", "r²SCAN relaxation, 125 runs (158 atoms): 126 to 1,366 s each on 16 vCPUs (AMD EPYC, Intel Xeon).", "HSE06 single point, 4 runs (158 atoms): 643 to 978 s each on 16 vCPUs (AMD EPYC, Intel Xeon)."]}